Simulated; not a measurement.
{"formula": "TlMnCl3", "space_group": "Pm-3m", "property": "relaxed structure and ground state", "method": {"name": "LDA", "program": "dft", "in_general": "The crystal is relaxed with density functional theory in a plane-wave PAW code, using LDA, the local density approximation, with spin. DFT starts from a learned potential's guess (PET-MAD or PET-OMat) where that lies near the starting structure, and from the starting structure too where the guess goes far. A few collinear magnetic orders are tried wherever a moment survives, and the relaxation keeps the starting symmetry unless such an order lowers it. All this is at 0 K, for perfectly ordered crystals, without zero-point energy, spin–orbit coupling, a Hubbard U or long-range dispersion forces.", "caveats": ["Spin–orbit coupling, which is left out, may narrow this gap. In our tests on 202 insulators with thallium, pooled over methods from PBE and r²SCAN to hybrids and G₀W₀, it took 0.15 eV off the gap in the median, and up to 1.0.", "Its PAW files were made for PBE, and in tests two programs' LDA formation energies typically differed by 0.01 eV per atom, and by 0.02 in oxides."]}, "structure": {"cell": {"a": 4.816}, "sites": [["Tl", "1a", 0, 0, 0], ["Mn", "1b", 0.5, 0.5, 0.5], ["Cl", "3c", 0, 0.5, 0.5]], "relaxed_in": "LDA", "starting_structure": "a calculated one from the Materials Project", "before_relaxation": {"space_group": "Pm-3m", "cell": {"a": 5.069}, "sites": [["Tl", "1a", 0, 0, 0], ["Mn", "1b", 0.5, 0.5, 0.5], ["Cl", "3c", 0, 0.5, 0.5]]}}, "values": {"volume_Å3_per_atom": 22.34, "density_g_per_cm3": 5.44, "formation_energy_eV_per_atom": -1.065, "band_gap_eV": 1.71, "least_direct_gap_eV": 1.71, "magnetic_order": "antiferromagnetic", "net_spin_moment_μB_per_formula_unit": 0.0, "largest_atomic_spin_moment_μB": 4.0}, "notes_on_the_results": {"notes": ["Relaxed TlMnCl₃: space group Pm-3m, 5 atoms in the primitive cell, 22.34 Å³ per atom, 5.44 g/cm³", "Neighbours: Tl has 12 Cl at 3.41 Å [TlCl₁₂ cuboctahedron]. Mn has 6 Cl at 2.41 Å [MnCl₆ octahedron]. Cl has 2 Mn at 2.41 Å (180° apart) and 4 Tl at 3.41 Å.", "Formation energy: −1.065 eV per atom, from hcp Tl (space group P6_3/mmc), α-Mn (space group I-43m) and Cl₂ molecules.", "Magnetism: antiferromagnetic, with no net moment. Spins are opposed in all of the Mn–Mn pairs at 4.82 Å. The spins form alternating (111) layers, 2.8 Å apart. The pairs that Cl bridges at over 140° are Mn–Cl–Mn at 4.82 Å (180°), all opposed. The moments within atomic spheres, whose radii are about 0.4 of each atom's shortest bond and so grow with it, are Mn ±4.00 μB.", "This is the lowest state found from four collinear starts. On the structure relaxed from parallel spins, rougher runs with fewer k-points give the states these energies in meV per Mn, by the share of Mn–Mn pairs that are opposed: this order (all at 4.86 Å), −206; 2/3 at 4.86 Å, −153; 1/3 at 4.86 Å, −84; parallel, 0. With each relaxed and with the full k-points, this state lies 216 meV per Mn below parallel spins. In the list, the states at −84 and 0 are metals.", "Band gap (LDA): 1.71 eV, direct. That is in the zone of the magnetic cell, which is twice as large as the crystal's primitive cell and folds its bands. Spin–orbit coupling, which is left out, may narrow this gap. In our tests on 202 insulators with thallium, pooled over methods from PBE and r²SCAN to hybrids and G₀W₀, it took 0.15 eV off the gap in the median, and up to 1.0."]}, "run_times": {"this_calculation": ["The learned potential PET-OMat, first guess at the structure, which DFT may not use (5 atoms): 7 s on 4 vCPUs (AMD EPYC).", "LDA single point, 5 runs (spin-polarised): from 3 s (5 atoms, 5×5×5 k-mesh) to 5 s (10 atoms, 128 k-points, light settings) on 4 vCPUs (AMD EPYC), summing to 19 s.", "LDA relaxation, 5 runs (spin-polarised): from 5 s (10 atoms, 6×6×6 k-mesh, 2 steps) to 7 s (10 atoms, 4×4×4 k-mesh, 4 steps) on 4 vCPUs (AMD EPYC), summing to 31 s.", "LDA single point with band energies, 2 runs (10 atoms, 6×6×6 k-mesh, spin-polarised): 4 s (bands at 3 k-points) and 7 s (bands at 20 k-points) on 4 vCPUs (AMD EPYC).", "Together these used 4.5 vCPU-minutes."]}}